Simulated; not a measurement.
{"formula": "K3B6O10Br", "space_group": "R3m", "property": "the gap and the moments in a hybrid functional", "method": {"name": "a hybrid functional, starting from the crystal as relaxed in r²SCAN", "program": "dft", "settings": {"hybrid": "B3LYP"}, "run_in": "B3LYP", "as_run": ["The DFT code calculated the crystal as relaxed in r²SCAN, with no atom moved, in B3LYP, which has 20% exact exchange at every range, with parameters fitted to molecules."], "in_general": "Bands and any moments are made self-consistent in the hybrid from the ground state's magnetic order, with atoms held and without spin–orbit coupling. The less a crystal screens, the more exact exchange it needs. In our tests against 125 nonmagnetic solids' measured gaps, HSE06 was mostly nearer where PBE0 gave under 5 eV, which averaged 0.5 too wide. PBE0 was nearer above. Beyond 6.5 eV both fell short. The DFT code gives the levels and the moments, and our own scripts find the band edges among them."}, "notes": ["The DFT code calculated the crystal as relaxed in r²SCAN, with no atom moved, in B3LYP, which has 20% exact exchange at every range, with parameters fitted to molecules."], "values": {"band_gap_by_B3LYP_in_eV": 6.94}, "structure": {"cell": {"a": 10.114, "c": 8.859}, "sites": [["K", "9b", 0.1527, 0.8473, 0], ["B", "9b", 0.1501, 0.8499, 0.5538], ["B", "9b", 0.2461, 0.7539, 0.3359], ["O", "3a", 0, 0, 0.6624], ["O", "9b", 0.2222, 0.7778, 0.4928], ["O", "18c", 0.1002, 0.4328, 0.2572], ["Br", "3a", 0, 0, 0.2205]], "relaxed_in": "r²SCAN", "starting_structure": "a measured one from the Crystallography Open Database"}, "notes_on_the_results": {"notes": ["Band gap (B3LYP): 6.94 eV, direct, at Γ. r²SCAN's own gap is 5.93 eV, and direct."]}, "run_times": {"this_calculation": ["B3LYP single point with band energies (20 atoms, 3×3×3 k-mesh, bands at 3 k-points): 16 s on 16 vCPUs (AMD EPYC)."]}}